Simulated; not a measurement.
{"formula": "CaRh2O4", "space_group": "Fd-3m", "property": "lattice thermal conductivity", "of": {"temperature_K": 300}, "method": {"name": "the phonons' Boltzmann equation with three-phonon, four-phonon and isotope scattering, and wave-like tunnelling between branches, on forces from r²SCAN", "program": "The DFT code, phono3py 4.13 and FourPhonon 1.3, with our own scripts for the force constants", "known_error": "In our test of r²SCAN near 300 K on 44 crystals that are bonded in three dimensions, it lay typically 13% above single crystals' measured values and 50% above polycrystals', and one in ten was off by a factor of 2."}, "notes": ["The conductivity is a mean over directions, for the perfect lattice as it is at 0 K, whether or not that survives to this temperature.", "The force constants were fitted to the forces in 44 randomly displaced supercells, with Born charges found by perturbation theory with r²SCAN.", "The strongest bonds set the cubic forces' share, which says little of a loosely held atom.", "The carriers' medians are weighted by the heat that each mode carries, and that of the free path needn't be the product of the other two. These medians follow whichever modes still carry the heat, so more scattering can raise them.", "Branches are counted from the lowest at each wavevector.", "The phonons' mesh has 729 wavevectors, and a listed mode's share of the heat is that of all its equivalent wavevectors together. The modes nearest Γ also stand for the longer waves that the mesh misses, so their shares, and those of the lowest frequencies, depend on the mesh.", "Tunnelling between branches is in the conductivity, and is left out of the shares of the heat and of the medians.", "The crystal is taken as perfectly ordered, and any mixing of its elements on one kind of site, as in a solid solution, would usually lower the conductivity, and greatly if their masses differ widely.", "Wavevectors q are in the reciprocal axes of the conventional cell.", "The remaining notes are on the crystal's structure and ground state.", "In our tests on compounds of Rh, Ir, Pd, Pt or Au with oxygen or a halogen, the gap in r²SCAN was typically 30 to 50% narrower than HSE06's, which may itself be too wide."], "structure": {"origin_choice": 2, "cell": {"a": 8.869}, "sites": [["Ca", "8a", 0.125, 0.125, 0.125], ["Rh", "16d", 0.5, 0.5, 0.5], ["O", "32e", 0.2691, 0.2691, 0.2691]], "relaxed_in": "r²SCAN", "starting_structure": "a calculated one from the Open Quantum Materials Database"}, "values": {"conductivity_W_per_m_K": 20, "isotopically_pure_conductivity_W_per_m_K": 21, "conductivity_in_100_nm_grains_W_per_m_K": 11, "frequency_below_which_heat_is_carried_in_100_nm_grains_cm-1": {"50%": 108, "90%": 248}, "percent_of_heat_by_the_lowest_three_branches_in_100_nm_grains": 55, "lattice_thermal_diffusivity_mm2_per_s": 8.1, "isochoric_heat_capacity_MJ_per_m3_K": 2.51, "heat_carriers": {"median_free_path_nm": 91, "median_speed_km_per_s": 3.2, "median_lifetime_ps": 23, "percent_of_heat_capacity_that_carries_half_the_heat": 1.1}, "frequency_below_which_heat_is_carried_cm-1": {"50%": 74, "90%": 202}, "percent_of_heat_by_frequency_cm-1": {"0 to 50": 36, "50 to 100": 32, "100 to 150": 10, "150 to 200": 11, "200 to 250": 5, "250 to 300": 3, "over 300": 3}, "percent_of_heat_by_branch": {"1": 21, "2": 28, "3": 25, "4": 2, "5": 5, "6": 5, "7 to 42": 14}, "modes_that_carry_the_most_heat": [{"branch": 3, "at": "q = (1/9, 1/9, 1/9)", "equivalent_wavevectors": 8, "frequency_cm-1": 48, "speed_km_per_s": 6.5, "lifetime_ps": 66, "percent_of_heat": 6.8}, {"branch": 3, "at": "q = (1/3, 1/9, 1/9)", "equivalent_wavevectors": 24, "frequency_cm-1": 84, "speed_km_per_s": 5.7, "lifetime_ps": 26, "percent_of_heat": 4.4}, {"branch": 2, "at": "q = (2/9, 0, 0)", "equivalent_wavevectors": 6, "frequency_cm-1": 28, "speed_km_per_s": 3.3, "lifetime_ps": 230, "percent_of_heat": 4.3}, {"branch": 1, "at": "q = (2/9, 0, 0)", "equivalent_wavevectors": 6, "frequency_cm-1": 28, "speed_km_per_s": 3.3, "lifetime_ps": 230, "percent_of_heat": 4.3}, {"branch": 3, "at": "q = (2/9, 2/9, 0)", "equivalent_wavevectors": 12, "frequency_cm-1": 74, "speed_km_per_s": 5.9, "lifetime_ps": 39, "percent_of_heat": 3.8}, {"branch": 2, "at": "q = (1/3, 1/9, 1/9)", "equivalent_wavevectors": 24, "frequency_cm-1": 42, "speed_km_per_s": 3.1, "lifetime_ps": 61, "percent_of_heat": 3.1}, {"branch": 1, "at": "q = (1/3, 1/9, 1/9)", "equivalent_wavevectors": 24, "frequency_cm-1": 35, "speed_km_per_s": 3.6, "lifetime_ps": 44, "percent_of_heat": 3.0}, {"branch": 2, "at": "q = (2/9, 2/9, 0)", "equivalent_wavevectors": 12, "frequency_cm-1": 39, "speed_km_per_s": 3.3, "lifetime_ps": 99, "percent_of_heat": 3.0}], "heat_capacity_weighted_anharmonic_linewidth_percent_of_frequency": 0.77, "cubic_forces_at_classical_thermal_displacements_percent_of_harmonic": 15, "four_phonon_percent_of_heat_carrying_phonons_scattering": 4, "tunnelling_percent_of_conductivity": 5}, "ground_state": {"method": "r²SCAN", "program": "dft", "energy_above_hull_meV_per_atom": 67, "magnetic_order": "none"}, "notes_on_the_results": {"notes": ["The conductivity would be 4% higher without four-phonon scattering, and unchanged in the relaxation-time approximation.", "Our own correction for the longest sound waves, which phono3py's mesh samples poorly, gives 11% of the conductivity.", "The grains' walls are taken to scatter every phonon. The conductivity in grains includes 0.56 W/(m K) of tunnelling, which was calculated again with the walls' scattering added to the modes' widths.", "Tunnelling isn't calculated again for the mean values without four-phonon scattering and with one isotope of each element, but is held at 0.94 W/(m K).", "By the fitted force constants, the lowest optical mode at Γ is 153 cm⁻¹, with 80% of its kinetic energy on Rh and 20% on O; and the lowest mode of the waves that double the cell, at X, is 57 cm⁻¹, with 59% of its kinetic energy on Rh, 27% on O and 14% on Ca. A mode can be low because its atoms are heavy, so these shares needn't show which atom is held most loosely.", "A separate calculation of its harmonic spectrum, by frozen waves, found no imaginary mode at its own wavevectors.", "The remaining notes are on the crystal's structure and ground state.", "The crystal lies 67 meV per atom above another structure of this formula, a measured one (COD 4000544) in space group Pnma."]}, "run_times": {"this_property": ["Drawing of randomly displaced supercells: 1 s on 4 vCPUs (Intel Xeon).", "r²SCAN single point, 40 runs: from 5 s (56 atoms, 9 k-points) to 31 s (42 atoms, 36 k-points) on 16 vCPUs, summing to 8.0 min.", "r²SCAN single point, 8 runs (42 atoms, 12 k-points): 14 to 35 s each on 4 vCPUs, summing to 3.3 min.", "r²SCAN DFPT permittivity and Born charges with their ground state (14 atoms, 5×5×5 k-mesh, further k-points of its own for the field's response): 20 s on 16 vCPUs (AMD EPYC).", "phono3py and FourPhonon, phonon Boltzmann transport with three-phonon scattering and randomly sampled four-phonon processes, after a fit of force constants to given forces (14 atoms, 729 three-phonon q-points): 2.6 min on 16 vCPUs (AMD EPYC).", "Together these used 3.1 vCPU-hours."]}}